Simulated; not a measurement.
{"material": "amorphous Be₀.₉Hf₀.₁O₁.₁ on GaN", "family": "amorphous insulators on GaN and silicon carbide", "design": {"channel": "GaN", "host": "Be", "guest": "Hf", "share": 0.1, "nitrogen": 0}, "what": "band alignment of amorphous Be₀.₉Hf₀.₁O₁.₁ on GaN(0001)", "method": "The line-up is the mean of 10 stacks in r²SCAN, and the insulator's edges are the median of 6 vibrating cells in dielectric-dependent PBE0. All were quenched with the learned potential PET-MAD. The channel's edges are HSE06's, with spin–orbit coupling. The code is our DFT code, but for the channel's lattice and spin–orbit shift and the permittivity, which are VASP's. The interfaces are abrupt, with no interlayer. A stack has a gap if r²SCAN gives it over 0.3 eV at its one k-point. The others are averaged in, and the barriers are unsound if they are the majority. The optical permittivity is from r²SCAN in VASP.", "check_against_measurements": {"summary": "Barriers for holes were compared with 18 photoemission values from three groups, mostly of simple oxides on GaN. A change of insulator within one group's values was 0.63 eV off, against 1.03 eV for predicting no change, but among the metal oxides alone it was hardly better than predicting no change. Barriers for electrons failed the same check (1.6 eV off, no better than no change), and oxynitrides, the interface's own dipole and the other properties are unchecked.", "properties": {"barrier for holes": {"bar": "missed, with an error in a change of 0.63 eV, where 0.5 was allowed and predicting no change gives 1.03", "least_change_taken_as_resolved": "0.65 eV"}}, "failed": {"barrier for electrons": "an error in a change of 1.63 eV, against a bar of 0.50 and 1.60 for predicting no change"}}, "known_limit": "Against 12 measured cases on GaN and SiC, ten of this method's conduction edges were within about 0.8 eV, as often high as low. MgO's was about 3 eV too low, and that of an oxide of Al and Ti 1.5 eV too high. So a change in the barrier for electrons between insulators was no better than predicting none.", "caveats": ["By our own rule, a cell is partly crystallised if its cations' strongest Bragg peak is over half a perfect crystal's. Glassy ones have 0.15 to 0.4 of it, and some lie between.", "The hybrid's gaps of these glasses can miss those of real films by about 2 eV either way. Silica's is 9.9 eV against a measured 8.9 (Afanas'ev and Stesmans, 2000), and MgO's barriers on GaN are 2.3 eV for holes and 0.1 for electrons, against a measured 1.2 and 2.8 (Supardan and colleagues, 2019)."], "percent_of_stacks_with_a_gap": 100.0, "channel_gap_ev": 3.154, "values": {"electron_barrier_ev": 2.657, "hole_barrier_ev": 1.853, "insulator_gap_ev": 7.663, "density_g_cm3": 3.712, "optical_permittivity": 2.912}, "standard_errors_of_sampling": {"electron_barrier_ev": 0.11, "hole_barrier_ev": 0.091, "insulator_gap_ev": 0.09, "density_g_cm3": 0.013, "optical_permittivity": 0.01}, "partly_crystallised_but_counted_with_the_rest": {"stacks": "0 of 10", "cells_of_the_glass": "0 of 6"}, "definitions": "The barrier for holes is the channel's valence edge less the insulator's, and that for electrons is the insulator's conduction edge less the channel's. By our own rule, the glass's valence edge passes over one filled level for every 20 anions, which in oxides usually puts it 0.2 to 0.7 eV under the highest, and with nitrogen can put it further. Its conduction edge passes over up to as many empty levels that are spread over fewer than ten atoms.", "run_times": ["r²SCAN and HSE06 on the channel's crystal in our DFT code (4 atoms): 11 s on 16 vCPUs (Intel Xeon).", "melt, quench and vibrations of the glass with PET-MAD, 6 runs (141 atoms): 4,063 to 6,472 s each on 4 vCPUs (AMD EPYC).", "r²SCAN relaxation of the glass in our DFT code, 6 runs (141 atoms): 141 to 442 s each on 16 vCPUs (AMD EPYC, Intel Xeon).", "levels of the glass in our DFT code, once with HSE06 and twice with dielectric-dependent PBE0, 6 runs (141 atoms): 190 to 374 s each on 16 vCPUs (AMD EPYC).", "melt and quench of the insulator on the channel with PET-MAD, 10 runs (324 atoms): 1,219 to 5,759 s each on 16 vCPUs (AMD EPYC, Intel Xeon).", "r²SCAN relaxation of the stack in our DFT code, 10 runs (414 atoms): 370 to 693 s each on 16 vCPUs (AMD EPYC, Intel Xeon)."]}